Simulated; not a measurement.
{"formula": "PrPtSb", "space_group": "P6_3mc", "property": "band gap", "method": {"name": "HSE06, without phonons or spin–orbit coupling", "program": "our DFT code", "known_error": "In our tests HSE06 closed several narrow gaps, of up to 0.3 eV, and an optical one of 0.75 eV. A zero can also be false where the real crystal has a lower symmetry."}, "notes": ["The remaining notes are on the crystal's structure and ground state.", "A real form can lie above another if it is made at high pressure or temperature. DFT can also misrank two forms, as r²SCAN puts rutile above anatase, and hcp Co above bcc.", "Pr is calculated as trivalent, with its 4f electrons held in the core, so their moment and levels are left out. Its PAW file is pslibrary's, regenerated with an added f projector that was set by agreement with VASP.", "The ground state's values with spin–orbit coupling are our DFT code's without it, plus the changes that VASP finds in r²SCAN, since our DFT code can't add it with our PAW files that hold 4f electrons in the core."], "values": {"band_gap_eV": 0.0}, "structure": {"cell": {"a": 4.549, "c": 8.32}, "sites": [["Pr", "2a", 0, 0, 0], ["Pt", "2b", "1/3", "2/3", 0.2167], ["Sb", "2b", "1/3", "2/3", 0.7588]], "relaxed_in": "r²SCAN", "starting_structure": "a calculated one from the Materials Project"}, "ground_state": {"method": "r²SCAN", "program": "our DFT code", "energy_above_hull_meV_per_atom": 11, "band_gap_eV": 0.0, "band_gap_with_spin_orbit_eV": 0.0, "magnetic_order_without_4f_moments": "none"}, "notes_on_the_results": {"notes": ["The remaining notes are on the crystal's structure and ground state.", "The crystal lies 11 meV per atom above another structure of this formula, one built by analogy with a form of GdPtSb, in space group F-43m."]}, "run_times": {"this_property": ["Our DFT code, HSE06 single point with band energies (6 atoms, 144 k-points, bands at 2 k-points): 56 s on 16 vCPUs (AMD EPYC)."]}}